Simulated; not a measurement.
{"property": "hyperfine couplings of a paramagnetic defect, as ESR and ENDOR would see them", "host": "4H-SiC", "formula": "SiC", "defect": "N on a site of C next to O on a site of C", "symbol": "N_C–O_C", "charge": 0, "spin_S": "1/2", "lies_on": "the hexagonal site of C and the quasi-cubic site of C", "method": "Every coupling is calculated by DFT, and not measured, in the plane-wave PAW program VASP 6.6.1 (a patched build), with the tensors as in Szász, Hornos, Marsman and Gali (Phys. Rev. B 88, 075202). Each is under its method's name: the screened hybrid HSE06; DD-PBE0, an unscreened hybrid with a share of 1/ε∞ = 0.151 of exact exchange (with ε∞ from r²SCAN in our DFT code); the meta-GGA r²SCAN; or the GGA PBEsol. With less exact exchange a trapped carrier tends to spread further. The cell has 160 sites, on r²SCAN's lattice from our DFT code, with the Γ point alone, a cutoff of 400 eV and the PAW files C, N, O and Si_GW. The starting structure and the spin came from an earlier search over sites, shapes and spins, in r²SCAN and HSE06 in our DFT code. HSE06 relaxed it at that spin, aiming at forces under 0.05 eV/Å. Each method was then made self-consistent at that one structure and spin, from HSE06's orbitals. To show the one k-point's error, which is probably smaller in the hybrids, PBEsol was also run on a 2×2×2 Monkhorst–Pack mesh. The contact term includes VASP's perturbative term for the core's polarisation at C, N and O, which VASP finds with a GGA's potential in every method. It leaves out the frozen core's polarisation at Si. The calculation is scalar-relativistic, with no spin–orbit coupling, and so has no g shift and no orbital term. It has no vibrations either. Nuclear spins, moments and abundances are from EasySpin's table, after Stone (IAEA INDC(NDS)-0658 and 0650).", "lab_check": "For nuclei other than transition-metal guests' own, the method passed its check against 73 measured couplings of 45 centres: HSE06's median error in a coupling's size was 7%, with 65 within 30%. DD-PBE0's was 7%, r²SCAN's 10% and PBEsol's 19%. HSE06's median error in 16 measured quadrupole couplings' sizes was 8%, and 58 of 71 centres had the point group of their source's model. Signs weren't checked, and many of the measured values were read from abstracts or from others' tables. Another 8 measured centres have no finished calculation.", "known_error": "In tests in HSE06 on a few centres, the largest coupling of the atom with the most spin changed by up to 7% in a cell twice as large (5 centres, in SiC, AlN, Si₃N₄ and HfO₂), by up to 3% with a higher cutoff and finer grids (9 centres), and by under 1% when relaxed further (10). In the first two of those tests, weaker couplings changed by up to 11% and 6%. All of those were at the Γ point. For five more centres in smaller cells of InGaZnO₄, In₂O₃ and ZnO, three of them at a mean-value point, the higher cutoff and finer grids changed none by over 4%. In narrower gaps the spin reaches further, and the errors are larger: for Se⁺ in Si, in PBEsol, 512 sites on a mesh changed the nearest Si's coupling by about 20%, and a weaker one by over a factor of two. Each PAW file was tested on a few small radicals or free ions, against all-electron X2C in PySCF in the same functional, with the coupling's operator by our own code. Each isotope below has VASP's error in a for the worst test with s-like spin, and for the worst with pure p or d spin, whose a comes from polarisation alone, where there was such a test. Those errors are percentages of the all-electron HSE06 value, and a positive one lies on the side away from zero. With p or d spin, much of r²SCAN's and PBEsol's difference from HSE06 in a is this error in the core's treatment, so b and the atoms' spins compare the functionals more fairly. The field gradients weren't tested in that way. Quadrupole couplings of B, Zn, Ga, Ge and In may be somewhat off. Searching 61 defects again, with three times the random moves, found a lower state at 7 of their 183 stable charges (4%).", "definitions": "Couplings are for H = S·A·I, with the state's whole spin S, and include the sign of the isotope's magnetic moment. The isotropic part a is the contact term. The axial part b is half of the dipolar principal value of largest size, so an axial tensor has a + 2b along its axis and a − b across it. At g = 2, 28.0 MHz splits a line by 1 mT. Vzz is the electric field gradient's principal value of largest size, and η is |Vxx − Vyy|/|Vzz|. In the methods other than HSE06, b and Vzz are from the principal values whose axes lie nearest to HSE06's. An atom's spin is the net spin, in electrons, of all the space that is nearer to it than to any other atom, so a vacancy's is shared among its neighbours. The parts by angular momentum are those within its PAW sphere, which misses much of a diffuse orbital and can take in some of a neighbour's. Places are in Å from the defect's middle. They and the axes are in the Cartesian frame of the primitive cell below. A small v is a vacancy.", "notes": ["In the search this charge was never the lowest, at any Fermi level in the gap, so it would be seen only out of equilibrium, as after light or irradiation."], "structure_in_HSE06": {"in_words": "One O lies 0.75 Å from a 4-fold site of C, with 2 Si at 1.66 Å. One N lies on a 4-fold site of C, with 3 Si at 1.78 to 1.79 Å. Those two atoms are 3.49 Å apart. Of the host's other atoms, these have drawn together: Si–Si from 3.08 to 2.47 Å.", "atoms_as_element_x_y_z_spin": ["O 0.00 0.75 1.57 0.09", "N 0.00 -0.75 -1.57 0.08", "Si 1.58 0.27 1.77 0.01", "Si -1.58 0.26 1.77 0.01", "Si 1.51 -1.40 -0.88 0.01", "Si -1.51 -1.41 -0.88 0.01", "Si 0.01 -0.53 -3.34 0.01", "Si 0.02 1.79 -0.59 0.48", "Si 0.01 3.18 1.45 0.02", "C -1.58 0.36 3.63 0.00", "C 1.59 0.37 3.62 0.00", "Si 0.00 1.27 4.15 0.00"]}, "spin_on_all_atoms_by_element": {"HSE06": {"C": 0.16, "N": 0.08, "O": 0.09, "Si": 0.67}, "DD-PBE0": {"C": 0.17, "N": 0.08, "O": 0.09, "Si": 0.67}, "r²SCAN": {"C": 0.16, "N": 0.08, "O": 0.08, "Si": 0.68}, "PBEsol": {"C": 0.19, "N": 0.07, "O": 0.08, "Si": 0.66}, "PBEsol on the mesh": {"C": 0.2, "N": 0.07, "O": 0.08, "Si": 0.65}}, "isotopes": {"¹⁷O": {"I": "5/2", "γ/2π_MHz/T": -5.774, "Q_barn": -0.0256, "natural_abundance_percent": 0.038, "tests_on_radicals": {"with s-like spin": {"all_electron_a_in_HSE06_MHz": -275, "VASP's_error_percent": {"HSE06": 3, "r²SCAN": 15, "PBEsol": 6}}, "with pure p spin": {"all_electron_a_in_HSE06_MHz": -58.8, "VASP's_error_percent": {"HSE06": 5, "r²SCAN": 69, "PBEsol": 19}}, "VASP's_error_in_b_in_HSE06_percent": 2}}, "¹⁴N": {"I": "1", "γ/2π_MHz/T": 3.078, "Q_barn": 0.02044, "natural_abundance_percent": 99.632, "tests_on_radicals": {"with s-like spin": {"all_electron_a_in_HSE06_MHz": 127, "VASP's_error_percent": {"HSE06": 2, "r²SCAN": 13, "PBEsol": 5}}, "with pure p spin": {"all_electron_a_in_HSE06_MHz": 26.2, "VASP's_error_percent": {"HSE06": 6, "r²SCAN": 67, "PBEsol": 22}}, "VASP's_error_in_b_in_HSE06_percent": 3}}, "²⁹Si": {"I": "1/2", "γ/2π_MHz/T": -8.465, "natural_abundance_percent": 4.6832, "tests_on_radicals": {"with s-like spin": {"all_electron_a_in_HSE06_MHz": -416, "VASP's_error_percent": {"HSE06": 1, "r²SCAN": -5, "PBEsol": 2}}, "with pure p spin": {"all_electron_a_in_HSE06_MHz": -145, "VASP's_error_percent": {"HSE06": 3, "r²SCAN": -15, "PBEsol": 8}}, "VASP's_error_in_b_in_HSE06_percent": -1}}, "¹³C": {"I": "1/2", "γ/2π_MHz/T": 10.708, "natural_abundance_percent": 1.07, "tests_on_radicals": {"with s-like spin": {"all_electron_a_in_HSE06_MHz": 288, "VASP's_error_percent": {"HSE06": 1, "r²SCAN": 9, "PBEsol": 5}}, "with pure p spin": {"all_electron_a_in_HSE06_MHz": 83.2, "VASP's_error_percent": {"HSE06": 5, "r²SCAN": 40, "PBEsol": 19}}, "VASP's_error_in_b_in_HSE06_percent": 3}}}, "about_the_shells": "No symmetry was imposed on the runs. The approximate point group has those of the crystal's operations that keep the nearby atoms within 0.07 Å (0.2 Å in a flexible network, if its bonds match), and the main spins and their couplings within 15%, in HSE06 or on a mesh if one was run. Spins and tensors are averaged over it, since the supercell and its k-point often have less symmetry than the defect. Where they split like nuclei by more than that, the group found is too low. A shell is the nuclei of one element that lie about as far from the defect's middle and whose principal values match within about 5% of the largest, by symmetry or by chance. Its values are their mean, and its place, neighbours and axis are those of one of them. Only the defect's own atoms, those with the most spin and the most strongly coupled are given, and none that lies nearly as close to the defect's image in the next cell. The values are for one frozen structure, whose spin can be gathered on fewer atoms than ESR finds. A real centre that hops or tunnels between like distortions shows their average, and one on another of the host's sites may differ.", "approximate_point_group": "Cs", "shells": [{"nucleus": "¹⁷O", "count": 1, "role": "the defect's own", "place_Å": "0.00 0.75 1.57", "from_the_nearest_atom_with_the_most_spin_Å": 2.4, "neighbours": "2 Si at 1.66 Å", "spin_on_each_atom": {"HSE06": 0.086, "DD-PBE0": 0.085, "r²SCAN": 0.084, "PBEsol": 0.081, "PBEsol on the mesh": 0.079}, "spin_in_its_sphere_in_HSE06": {"s": 0.007, "p": 0.052}, "isotropic_a_MHz": {"HSE06": -59.6, "DD-PBE0": -57.1, "r²SCAN": -62.5, "PBEsol": -51.8, "PBEsol on the mesh": -58.0}, "core's_part_of_a_in_HSE06_MHz": 8.66, "axial_b_MHz": {"HSE06": -12.0, "DD-PBE0": -11.8, "r²SCAN": -12.3, "PBEsol": -10.9, "PBEsol on the mesh": -10.2}, "principal_values_in_HSE06_MHz": [-83.5, -47.9, -47.4], "axis_of_b_in_HSE06": "0.00 -0.08 1.00", "quadrupole_coupling_eQVzz/h_MHz": {"HSE06": -5.5, "DD-PBE0": -5.38, "r²SCAN": -5.35, "PBEsol": -4.96, "PBEsol on the mesh": -4.98}, "η_in_HSE06": 0.31}, {"nucleus": "¹⁴N", "count": 1, "role": "the defect's own", "place_Å": "0.00 -0.75 -1.57", "from_the_nearest_atom_with_the_most_spin_Å": 2.73, "neighbours": "3 Si at 1.78 to 1.79 Å", "spin_on_each_atom": {"HSE06": 0.078, "DD-PBE0": 0.076, "r²SCAN": 0.077, "PBEsol": 0.072, "PBEsol on the mesh": 0.073}, "spin_in_its_sphere_in_HSE06": {"s": 0.011, "p": 0.035}, "isotropic_a_MHz": {"HSE06": 34.8, "DD-PBE0": 33.7, "r²SCAN": 36.5, "PBEsol": 31.3, "PBEsol on the mesh": 26.5}, "core's_part_of_a_in_HSE06_MHz": -2.1, "axial_b_MHz": {"HSE06": 2.76, "DD-PBE0": 2.69, "r²SCAN": 2.84, "PBEsol": 2.46, "PBEsol on the mesh": 2.58}, "principal_values_in_HSE06_MHz": [40.3, 32.0, 32.0], "axis_of_b_in_HSE06": "0.00 0.86 0.51", "quadrupole_coupling_eQVzz/h_MHz": {"HSE06": -2.11, "DD-PBE0": -2.05, "r²SCAN": -2.07, "PBEsol": -1.8, "PBEsol on the mesh": -1.73}, "η_in_HSE06": 0.14}, {"nucleus": "²⁹Si", "count": 1, "role": "the one with the most spin in HSE06", "place_Å": "0.02 1.79 -0.59", "neighbours": "2 C at 1.87 Å and 1 Si at 2.47 Å", "spin_on_each_atom": {"HSE06": 0.475, "DD-PBE0": 0.456, "r²SCAN": 0.481, "PBEsol": 0.395, "PBEsol on the mesh": 0.389}, "spin_in_its_sphere_in_HSE06": {"s": 0.076, "p": 0.182, "d": -0.001}, "isotropic_a_MHz": {"HSE06": -680, "DD-PBE0": -642, "r²SCAN": -719, "PBEsol": -552, "PBEsol on the mesh": -537}, "axial_b_MHz": {"HSE06": -59.3, "DD-PBE0": -57.0, "r²SCAN": -59.0, "PBEsol": -49.3, "PBEsol on the mesh": -48.3}, "principal_values_in_HSE06_MHz": [-798, -621, -620], "axis_of_b_in_HSE06": "0.00 0.96 -0.27"}, {"nucleus": "²⁹Si", "count": 2, "place_Å": "-3.03 1.29 -0.85", "from_the_nearest_atom_with_the_most_spin_Å": 3.1, "neighbours": "4 C at 1.87 to 1.90 Å", "spin_on_each_atom": {"HSE06": 0.01, "DD-PBE0": 0.011, "r²SCAN": 0.01, "PBEsol": 0.012, "PBEsol on the mesh": 0.011}, "spin_in_its_sphere_in_HSE06": {"s": 0.004, "p": 0.002, "d": 0.001}, "isotropic_a_MHz": {"HSE06": -38.0, "DD-PBE0": -39.7, "r²SCAN": -39.6, "PBEsol": -44.6, "PBEsol on the mesh": -38.3}, "axial_b_MHz": {"HSE06": -0.7, "DD-PBE0": -0.68, "r²SCAN": -0.7, "PBEsol": -0.61, "PBEsol on the mesh": -0.57}, "principal_values_in_HSE06_MHz": [-39.4, -37.4, -37.1], "axis_of_b_in_HSE06": "0.86 0.30 -0.42"}, {"nucleus": "²⁹Si", "count": 1, "place_Å": "0.01 3.18 1.45", "from_the_nearest_atom_with_the_most_spin_Å": 2.47, "neighbours": "3 C at 1.86 to 2.00 Å and 1 Si at 2.47 Å", "spin_on_each_atom": {"HSE06": 0.016, "DD-PBE0": 0.017, "r²SCAN": 0.012, "PBEsol": 0.017, "PBEsol on the mesh": 0.018}, "spin_in_its_sphere_in_HSE06": {"s": 0.003, "p": 0.004, "d": 0.002}, "isotropic_a_MHz": {"HSE06": -24.4, "DD-PBE0": -25.0, "r²SCAN": -17.7, "PBEsol": -26.9, "PBEsol on the mesh": -24.6}, "axial_b_MHz": {"HSE06": -2.13, "DD-PBE0": -2.07, "r²SCAN": -1.88, "PBEsol": -1.83, "PBEsol on the mesh": -2.09}, "principal_values_in_HSE06_MHz": [-28.6, -22.3, -22.2], "axis_of_b_in_HSE06": "0.00 0.50 0.87"}, {"nucleus": "¹³C", "count": 2, "place_Å": "-1.56 2.25 -1.49", "from_the_nearest_atom_with_the_most_spin_Å": 1.87, "neighbours": "4 Si at 1.87 Å", "spin_on_each_atom": {"HSE06": 0.038, "DD-PBE0": 0.037, "r²SCAN": 0.036, "PBEsol": 0.035, "PBEsol on the mesh": 0.035}, "spin_in_its_sphere_in_HSE06": {"s": 0.002, "p": 0.012}, "isotropic_a_MHz": {"HSE06": 14.4, "DD-PBE0": 13.2, "r²SCAN": 17.8, "PBEsol": 10.1, "PBEsol on the mesh": 9.03}, "core's_part_of_a_in_HSE06_MHz": -2.3, "axial_b_MHz": {"HSE06": 3.13, "DD-PBE0": 3.05, "r²SCAN": 3.11, "PBEsol": 2.72, "PBEsol on the mesh": 2.67}, "principal_values_in_HSE06_MHz": [20.6, 11.7, 10.8], "axis_of_b_in_HSE06": "-0.43 0.82 -0.37"}, {"nucleus": "¹³C", "count": 2, "place_Å": "-3.09 4.87 -1.49", "from_the_nearest_atom_with_the_most_spin_Å": 4.46, "neighbours": "4 Si at 1.86 to 1.89 Å", "spin_on_each_atom": {"HSE06": 0.009, "DD-PBE0": 0.01, "r²SCAN": 0.009, "PBEsol": 0.01, "PBEsol on the mesh": 0.01}, "spin_in_its_sphere_in_HSE06": {"s": 0.002, "p": 0.004}, "isotropic_a_MHz": {"HSE06": 15.6, "DD-PBE0": 16.3, "r²SCAN": 16.4, "PBEsol": 18.2, "PBEsol on the mesh": 14.8}, "core's_part_of_a_in_HSE06_MHz": -0.28, "axial_b_MHz": {"HSE06": 0.71, "DD-PBE0": 0.7, "r²SCAN": 0.69, "PBEsol": 0.63, "PBEsol on the mesh": 0.8}, "principal_values_in_HSE06_MHz": [17.0, 14.9, 14.9], "axis_of_b_in_HSE06": "0.72 -0.62 0.30"}, {"nucleus": "¹³C", "count": 1, "place_Å": "0.01 1.26 -3.96", "from_the_nearest_atom_with_the_most_spin_Å": 3.4, "neighbours": "4 Si at 1.89 to 1.91 Å", "spin_on_each_atom": {"HSE06": 0.002, "DD-PBE0": 0.003, "r²SCAN": 0.002, "PBEsol": 0.004, "PBEsol on the mesh": 0.004}, "spin_in_its_sphere_in_HSE06": {"s": 0.002}, "isotropic_a_MHz": {"HSE06": 12.2, "DD-PBE0": 13.4, "r²SCAN": 13.1, "PBEsol": 16.7, "PBEsol on the mesh": 20.6}, "core's_part_of_a_in_HSE06_MHz": 0.33, "axial_b_MHz": {"HSE06": 0.35, "DD-PBE0": 0.35, "r²SCAN": 0.34, "PBEsol": 0.34, "PBEsol on the mesh": 0.29}, "principal_values_in_HSE06_MHz": [13.0, 11.9, 11.9], "axis_of_b_in_HSE06": "0.00 -0.02 1.00"}], "agreement_between_methods": {"about": "Each is against HSE06. The overlap is 1 − Σ|s − s′|/Σ(|s| + |s′|) over all atoms, and is 1 where their spins are the same. The counts and the mean are over the shells above that have a principal value of 5 MHz or more in HSE06, and the mean is of the changes' sizes, in the principal value whose axis lies nearest to that of HSE06's largest.", "DD-PBE0": {"overlap_of_the_atoms'_spins": 0.98, "shells_with_the_same_sign_of_a": "8 of 8", "same_strongest_shell": true, "mean_change_in_the_largest_principal_value_percent": 5}, "r²SCAN": {"overlap_of_the_atoms'_spins": 0.98, "shells_with_the_same_sign_of_a": "8 of 8", "same_strongest_shell": true, "mean_change_in_the_largest_principal_value_percent": 9}, "PBEsol": {"overlap_of_the_atoms'_spins": 0.9, "shells_with_the_same_sign_of_a": "8 of 8", "same_strongest_shell": true, "mean_change_in_the_largest_principal_value_percent": 17}}, "host_crystal": {"space_group": "P6_3mc", "primitive_cell_Å": ["3.0779 0.0000 0.0000", "-1.5390 2.6655 0.0000", "0.0000 0.0000 10.0772"], "supercell_matrix": [[0, 4, 0], [2, -1, -1], [-5, -2, 0]], "nearest_image_Å": 12.3}, "run_times": ["a rough start in PBEsol or PBEsol+U, an HSE06 relaxation, and the couplings in HSE06 and then in the three other methods, and in PBEsol on a mesh, in VASP (160 atoms): 6,065 s on 16 vCPUs (AMD EPYC)."]}